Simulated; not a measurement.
{"formula": "NaLiPuCl5", "space_group": "C2/c", "property": "magnetic ground state among collinear orders", "method": {"name": "r²SCAN+U (U = 1 eV on Pu)", "program": "dft", "known_error": "Our tests don't give its error for the magnetic order of a compound of Np or Pu, and it can choose the wrong order, or give one to a crystal that really has none."}, "notes": ["The moments are spins alone, and a site's is that within a sphere whose radius is about 0.4 of its atom's shortest bond.", "The values with spin–orbit coupling rest on a further run, with no atom moved and the spins started along c. All the others leave it out. A small change in an actinide's spin doesn't show that the coupling matters little.", "The moments on plutonium are the spins alone, without the orbital moment, which opposes the spin and is usually as large or larger. The real moments on plutonium, and their order, may be quite different, or they may vanish. With five 5f electrons plutonium's real moment is about 1 μB at most, and with six it is zero, so a larger spin here doesn't mean a larger real moment.", "With spin–orbit coupling a gap in r²SCAN+U is usually too narrow, so it needn't be nearer the real one than the gap without."], "caution": "Some of these results are doubtful; see the notes after them.", "structure": {"cell": {"a": 8.416, "b": 11.774, "c": 9.839, "beta": 113.27}, "sites": [["Na", "4e", 0, 0.3738, 0.25], ["Li", "4e", 0, 0.6919, 0.25], ["Pu", "4a", 0, 0, 0], ["Cl", "4e", 0, 0.1099, 0.25], ["Cl", "8f", 0.1533, 0.1893, 0.6523], ["Cl", "8f", 0.1681, 0.4358, 0.938]], "relaxed_in": "r²SCAN+U (U = 1 eV on Pu)", "starting_structure": "a calculated one from the Alexandria database"}, "values": {"magnetic_order": "ferromagnetic", "kind_of_order_is_decided_in_this_method": false, "net_moment_μB_per_formula_unit": 5.0, "magnetisation_T": 0.26, "site_moments_μB": {"Pu": 4.72}, "with_spin_orbit": {"sizes_of_spin_moments_μB": {"Pu": 4.56}, "net_spin_moment_μB_per_formula_unit": 4.86}, "without_it_on_the_same_k_points": {"sizes_of_spin_moments_μB": {"Pu": 4.72}, "net_spin_moment_μB_per_formula_unit": 5.0}, "list_of_orders": [{"order": "spins opposed in none of the Pu–Pu pairs at 4.92 Å and all at 7.24 Å", "energy_meV_per_magnetic_atom": 0.0}, {"order": "spins opposed in none of the Pu–Pu pairs at 4.92 Å and half at 7.24 Å", "energy_meV_per_magnetic_atom": 0.0}, {"order": "parallel spins", "energy_meV_per_magnetic_atom": 0}, {"order": "spins opposed in half of the Pu–Pu pairs at 4.92 Å and half at 7.24 Å", "energy_meV_per_magnetic_atom": 0.8}, {"order": "spins opposed in all of the Pu–Pu pairs at 4.92 Å and none at 7.24 Å", "energy_meV_per_magnetic_atom": 1.6}]}, "ground_state": {"method": "r²SCAN+U", "program": "dft", "energy_above_hull_meV_per_atom": 51}, "notes_on_the_results": {"notes": ["By their coarse meshes of k-points, the list's energies can be several meV off.", "The magnetic order is undecided, since the lowest states are too close to rank with confidence. One of them has opposed spins and no net moment, and the values are for another.", "This is the lowest state found from eight collinear starts. The list's distances and energies, per Pu, are from rougher runs with fewer k-points, on the structure relaxed from parallel spins. With the full k-points, and relaxed only where that promised a gain, the best other state lies within 0.1 meV per Pu of it. In the rougher runs, an opposed order at +1.6 meV per Pu has a gap in r²SCAN+U that is 0.09 eV wider than parallel spins'. The list leaves out further states, from +0.8 up.", "The electrons with a U may settle in several states, and this is the lowest that a search found in this cell."]}}